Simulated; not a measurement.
{"formula": "LaY2S4", "space_group": "Cmcm", "property": "Bader charges", "method": {"name": "r²SCAN, with Bader's analysis of the density", "program": "our DFT code", "known_error": "In our tests on over 100 crystals, our DFT code's and VASP's mean charges of an element differed by 0.01 e in the median, and by about 0.3 e at most, in perchlorates, where our DFT code's match a calculation with all the electrons."}, "notes": ["Sites are numbered by element in the order of the structure's list, and are given only where an element's atoms differ by 0.05 e or more.", "A Bader charge is not an oxidation state: in a salt it's usually smaller, and in an alloy it also counts how the atoms share the space.", "Our own script averages the atoms' charges, and gives any maximum of the density on a bond between two like atoms of a non-metal or metalloid to those atoms.", "Electrons between the atoms, as in an electride, count as an atom's unless the density has a maximum there."], "values": {"mean_charges_e": {"La": 1.84, "Y": 1.93, "S": -1.43}, "charges_of_unlike_sites_e": {"S1": -1.49, "S2": -1.35, "S3": -1.43}, "mean_basin_volumes_Å3": {"La": 21.7, "Y": 14.7, "S": 29.3}}, "structure": {"cell": {"a": 3.917, "b": 13.004, "c": 13.231}, "sites": [["La", "4c", 0, 0.1212, 0.25], ["Y", "8f", 0, 0.3694, 0.0665], ["S", "4a", 0, 0, 0], ["S", "4c", 0, 0.4582, 0.25], ["S", "8f", 0, 0.2716, 0.6186]], "relaxed_in": "r²SCAN", "starting_structure": "a calculated one from the Alexandria database"}, "ground_state": {"method": "r²SCAN", "program": "our DFT code", "energy_above_hull_meV_per_atom": 9, "magnetic_order": "none"}, "run_times": {"this_property": ["Our DFT code, r²SCAN single point with Bader charges (14 atoms, 324 k-points): 16 s on 16 vCPUs (AMD EPYC)."]}}